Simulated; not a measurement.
{"about": "The threshold displacement energy is the least kinetic energy that one atom of a crystal has to be given for a defect to be left behind. It decides which ions and electrons damage the crystal in plasma etching, ion implantation and electron microscopy, and it depends strongly on the direction of the kick.", "case": "C, bonded to 4 C, in C (diamond structure), kicked in one direction (about 3° off [−1 −1 −1], 69° from pointing at a bonded neighbour)", "series": ["Displacing C, bonded to 4 C, in C (diamond structure), as the kick's direction (indexed in cubic axes) changes", "Displacing an atom A, bonded to 4 A, in crystals A of the diamond structure, with the kick's direction fixed (about 3° off [−1 −1 −1], 69° from pointing at a bonded neighbour), as the crystal changes"], "method": "Born–Oppenheimer molecular dynamics in r²SCAN, in VASP (plane waves to 400 eV, the PAW files C_GW_new, the Γ point alone, no spin, and Gaussian smearing of 0.1 eV), in a cell of 184 atoms at the lattice constants of r²SCAN. One atom of the relaxed crystal is given the kick, and our own velocity Verlet integrator moves the atoms on VASP's forces. Friction on the half of the atoms that lie farthest from the kick stands in for the rest of the crystal. A trajectory ends once every atom is back on a site of its own element, though not necessarily its first one, or once the damage has stopped changing. What is left is then relaxed, and counts as damage if an atom is still out of place and the cell lies over 0.5 eV above the perfect one. The kick is raised in strides of 20%, or more while no atom gets far, and the first stride that leaves damage is halved. Where an atom first went over 1.8 bonds and came back, at under two thirds of the threshold, the kicks 9.5% on either side are tried too. In this direction the damage was watched three times as long as in others, since that of one kick had healed, or seemed to change, after the usual time.", "limits": "The nuclei are classical and start at rest, with no thermal or zero-point motion, which would blur the threshold. The electrons stay in their lowest state without spin, so excited states and doping play no part. The cell as a whole is neutral, though a vacancy and an interstitial in it can take opposite charges. Damage counts as lasting if it's still there at the end, however small the barrier to its healing, so much of it may not survive at room temperature. A stronger kick doesn't always leave more damage, and a narrow window of damage can be missed between the kicks that were tried, or below them.", "tests_of_the_method": "The cell's size, the friction and the rules for ending a trajectory were tested without DFT, on 180 thresholds in eight classical models of Si, diamond, SiC, GaN, CdTe, quartz and MgO, against longer runs in cells of about 4,000 atoms with no friction, and with the damage relaxed in both. Of the thresholds for any damage, 60% were the same and 86% within 20%, but 8% differed by over a factor of 1.5, and those for a vacancy and an interstitial did about as well. In the same models a search in steps of 9.5% found a lower window of damage in a tenth of the cases, a median 30% lower. The PAW files' errors at short range are from two free atoms' energy in r²SCAN, in VASP at 400 eV, less that with all electrons, in PySCF. Of 24 relaxed vacancy–interstitial pairs that were drawn at random (in Al2O3, AlN, GaAs, Ge, MgO, Si3N4, SiC, SiGe, SiO2), and run for 0.5 ps at about 250 K, 24 lasted. ", "lab_check": "In tetrahedral semiconductors this method passed its check against measurements. It sets r²SCAN's least threshold for a vacancy and an interstitial, over 10 to 16 directions, against one study's least threshold for each atom, as measured by irradiation with electrons: Si in Si, 10.4 against 12.9 eV (−19%, Loferski and Rappaport, Phys. Rev. 111, 432 (1958)); Ge in Ge, 9.52 against 14.5 eV (−34%, Loferski and Rappaport, Phys. Rev. 111, 432 (1958)); C in diamond, 31.1 against 35 eV (−11%, Phys. Rev. B 14, 3690 (1976)); C in SiC (3C), 18 against 21 eV (−14%, Limoge, C. R. Physique 9, 370 (2008)); As in GaAs, 10.4 against 10 eV (+4%, Barry et al., IEEE Trans. Nucl. Sci. 37, 1726 (1990)); P in InP, 10.4 against 8 eV (+30%, Massarani and Bourgoin, Phys. Rev. B 34, 2470 (1986)); Ga in GaN, 23.7 against 19 eV (+25%, IEEE Trans. Nucl. Sci. (2002)). The median error is 19%, against a pass mark of 25%. Of the 13 pairs whose measured values differ by a factor of 1.5 or more, 11 are in the right order, against a mark of 80%, and the error in their log ratios is 32% of those ratios' size, against a mark of 50%. Our rule for an empty site was changed after InP's first results had been seen. That is 7 of the 14 atoms that were planned, and the rest were left out for their cost and their little use in chips. Indium in InP wasn't among them, as its two measurements disagree (3 to 4 eV, and 6.7), but our 10.4 eV is at least 55% over both, and with 6.7 the pairs' order would just miss its mark. Our damage may be among any element and has to last only a picosecond or less, whereas a measurement is put down to one element, and sees only defects that last far longer.", "crystal_in_r²SCAN": {"name": "C (diamond structure)", "axes_in_which_directions_are_indexed_Å": {"a": [3.558, 0.0, 0.0], "b": [0.0, 3.558, 0.0], "c": [0.0, 0.0, 3.558]}, "volume_per_atom_Å³": 5.63, "masses_Da": {"C": 12.01}, "shortest_distance_between_the_supercell's_images_Å": 11.0, "the_struck_atom's_bonds_Å": {"C": [1.54, 1.54, 1.54, 1.54]}, "the_struck_atom's_Bader_charge": 0.0, "mean_Bader_charges": {"C": 0.0}}, "direction": {"name": "about 3° off [−1 −1 −1], 69° from pointing at a bonded neighbour", "unit_vector": [-0.619, -0.555, -0.556], "atoms_near_its_line": [{"element": "C", "ahead_Å": 0.44, "aside_Å": 1.48}, {"element": "C", "ahead_Å": 0.55, "aside_Å": 1.44}, {"element": "C", "ahead_Å": 0.55, "aside_Å": 1.44}, {"element": "C", "ahead_Å": 2.09, "aside_Å": 1.4}, {"element": "C", "ahead_Å": 2.09, "aside_Å": 1.4}, {"element": "C", "ahead_Å": 2.53, "aside_Å": 1.52}, {"element": "C", "ahead_Å": 2.53, "aside_Å": 1.52}, {"element": "C", "ahead_Å": 2.64, "aside_Å": 1.32}, {"element": "C", "ahead_Å": 4.18, "aside_Å": 1.24}, {"element": "C", "ahead_Å": 4.62, "aside_Å": 0.24}]}, "threshold_displacement_energy_in_r²SCAN": {"for_any_lasting_damage": {"eV": 34.2, "between_eV": [32.6, 35.7]}, "for_a_vacancy_and_an_interstitial": {"eV": 34.2, "between_eV": [32.6, 35.7]}, "about": "Each is the middle of the two kicks that it lies between. The second needs an empty site: one that is left over when as many sites as possible are each given an atom of their own, within 0.8 of their shortest bond, or 0.65 for an atom of another element that has a nearer site. The second is usually sought up to three times the first, or 153 eV. The first also counts switched bonds and swapped atoms, if they cost over 0.5 eV. Either counts damage among any of the crystal's elements, and not only the struck one."}, "kicks_tried_in_r²SCAN": [{"kick_eV": 11.9, "outcome": "no damage: the crystal healed", "farthest_move_of_the_struck_atom_Å": 1.01, "most_kinetic_energy_of_another_atom_eV": 1.8, "fs": 52, "steps": 34, "drift_in_energy_as_percent_of_the_kick": 1.3}, {"kick_eV": 14.3, "outcome": "no damage: the crystal healed", "farthest_move_of_the_struck_atom_Å": 1.14, "most_kinetic_energy_of_another_atom_eV": 2.2, "fs": 54, "steps": 38, "drift_in_energy_as_percent_of_the_kick": 0.8}, {"kick_eV": 17.2, "outcome": "no damage: the crystal healed", "farthest_move_of_the_struck_atom_Å": 1.29, "most_kinetic_energy_of_another_atom_eV": 2.8, "fs": 56, "steps": 42, "drift_in_energy_as_percent_of_the_kick": 0.7}, {"kick_eV": 20.6, "outcome": "no damage: the crystal healed", "farthest_move_of_the_struck_atom_Å": 1.46, "most_kinetic_energy_of_another_atom_eV": 3.6, "fs": 55, "steps": 45, "drift_in_energy_as_percent_of_the_kick": 0.8}, {"kick_eV": 24.8, "outcome": "no damage: the crystal healed", "farthest_move_of_the_struck_atom_Å": 1.69, "most_kinetic_energy_of_another_atom_eV": 4.4, "fs": 72, "steps": 59, "drift_in_energy_as_percent_of_the_kick": 0.6}, {"kick_eV": 29.7, "outcome": "no damage: the crystal healed", "farthest_move_of_the_struck_atom_Å": 2.12, "most_kinetic_energy_of_another_atom_eV": 1.9, "fs": 87, "steps": 56, "drift_in_energy_as_percent_of_the_kick": -0.1}, {"kick_eV": 32.6, "outcome": "no damage: the crystal healed", "farthest_move_of_the_struck_atom_Å": 2.79, "most_kinetic_energy_of_another_atom_eV": 2.6, "fs": 350, "steps": 153, "drift_in_energy_as_percent_of_the_kick": -1.1}, {"kick_eV": 35.7, "outcome": "damage (empty sites: 1 C; atoms between sites or sharing one: 2 C)", "farthest_move_of_the_struck_atom_Å": 4.19, "most_kinetic_energy_of_another_atom_eV": 3.0, "stored_energy_eV": 18.85, "fs": 429, "steps": 174, "drift_in_energy_as_percent_of_the_kick": -0.5}], "course_of_the_weakest_damaging_kick_in_r²SCAN": {"kick_eV": 35.7, "columns": ["fs", "the struck atom's distance from its site, Å", "its kinetic energy, eV", "the cell's potential energy, eV"], "rows": [[2.39, 0.56, 30.96, 4.75], [3.42, 0.78, 27.62, 8.01], [5.08, 1.11, 21.78, 13.58], [7.7, 1.55, 13.27, 21.31], [11.19, 1.98, 7.12, 26.11], [16.87, 2.53, 5.22, 26.88], [25.23, 3.16, 2.71, 29.17], [36.78, 3.74, 1.95, 27.11], [54.11, 4.16, 0.06, 27.75], [81.97, 3.68, 0.1, 26.91], [120.53, 3.81, 0.09, 25.07], [180.74, 3.74, 0.01, 23.28], [271.72, 3.89, 0.05, 21.5], [405.95, 3.82, 0.14, 20.28]], "highest_potential_energy": {"eV": 29.5, "as_percent_of_the_kick": 83, "fs": 46.0, "the_struck_atom's_distance_from_its_site_Å": 4.14}, "most_kinetic_energy_of_another_atom": {"element": "C", "eV": 3.05, "fs": 60.8}, "closest_approaches_Å": {"C–C": 1.21}, "error_of_the_PAW_files_for_two_free_atoms_that_close_as_percent_of_the_kick": {"C–C": 0.1}}, "what_it_leaves_in_r²SCAN": {"kick_eV": 35.7, "the_struck_atom_ends": "sharing a site of C with an atom of C, 3.8 Å from its start", "empty_sites": [{"element": "C", "from_the_struck_atom's_site_Å": 0.0}], "atoms_out_of_place": 2, "those_atoms": [{"atom": "the struck C (number 0)", "moved_Å": 3.83, "nearest_site": "C", "from_that_site_Å": 0.66, "from_the_nearest_empty_site_or_its_periodic_image_Å": 3.83, "shares_that_site_with_number": 160, "neighbours_Å": [["C", 1.28], ["C", 1.41], ["C", 1.41]]}, {"atom": "another C (number 160)", "moved_Å": 0.62, "nearest_site": "C", "from_that_site_Å": 0.62, "from_the_nearest_empty_site_or_its_periodic_image_Å": 4.87, "shares_that_site_with_number": 0, "neighbours_Å": [["C", 1.28], ["C", 1.41], ["C", 1.41]]}], "atoms_that_took_a_like_atom's_site": 0, "stored_energy_eV": 18.85, "stored_as_percent_of_the_kick": 53}, "energies_by_method": {"about": "Single points in VASP, without spin, on the r²SCAN structures from the kick of 35.7 eV, each less the perfect cell's energy in the same method. They show how far the methods agree on the energies behind the threshold, and aren't thresholds themselves.", "potential_energy_of_its_highest_frame": {"r²SCAN": {"eV": 29.5}, "PBEsol": {"eV": 28.21, "percent_over_r²SCAN": -4.4}, "RPBE": {"eV": 28.74, "percent_over_r²SCAN": -2.6}, "HSE06": {"eV": 30.18, "percent_over_r²SCAN": 2.3}, "with_other_settings": {"r²SCAN on four k-points": {"eV": 29.6, "percent_over_r²SCAN": 0.3}, "r²SCAN at 900 eV, with the PAW files C_h_GW": {"eV": 29.49, "percent_over_r²SCAN": 0.0}}, "the_methods_agree_on_its_sign": true}, "energy_stored_in_the_relaxed_damage": {"r²SCAN": {"eV": 18.85}, "PBEsol": {"eV": 18.01, "percent_over_r²SCAN": -4.5}, "RPBE": {"eV": 18.34, "percent_over_r²SCAN": -2.7}, "HSE06": {"eV": 19.5, "percent_over_r²SCAN": 3.4}, "with_other_settings": {"r²SCAN on four k-points": {"eV": 19.02, "percent_over_r²SCAN": 0.9}, "r²SCAN at 900 eV, with the PAW files C_h_GW": {"eV": 18.85, "percent_over_r²SCAN": 0.0}}, "the_methods_agree_on_its_sign": true}, "spin": "In r²SCAN, from parallel moments on the atoms around the damage, spin lowers its energy by 0.51 eV (3%), with a net moment of 2.0 μB."}, "projectiles_from_r²SCAN's_threshold_for_any_damage": {"about": "The least energy with which each could hand a free atom of this element 34.2 eV, in one head-on collision. These aren't a real ion's thresholds: it loses energy on its way in and pushes on several atoms at once, but in a compound can hand on more by way of another element's atom.", "ions_eV": {"H": 120.0, "He": 45.6, "B": 34.3, "F": 36.0, "Ar": 48.1, "As": 71.8, "Xe": 111.0}, "electron_keV": 162.0}, "structures": {"about": "Lengths are in Å, positions are Cartesian, and atoms are counted from 0.", "primitive_cell": {"symbols": ["C", "C"], "cell": [[0.0, 1.7788, 1.7788], [1.7788, 0.0, 1.7788], [1.7788, 1.7788, 0.0]], "positions": [[2.6682, 2.6682, 2.6682], [0.0, 0.0, 0.0]]}, "struck_atom_of_the_primitive_cell": 0, "supercell_in_primitive_vectors": [[-5, 2, 3], [3, 3, -2], [-4, 2, -2]], "struck_atom_of_the_supercell": {"number": 0, "starts_at": [11.562, -9.783, -4.447]}, "supercell_after_the_kick_of_35.7_eV": {"symbols": ["C", "C", "C", "C", "C", "C", "C", "C", "C", "C", "C", "C", "C", "C", "C", "C", "C", "C", "C", "C", "C", "C", "C", "C", "C", "C", "C", "C", "C", "C", "C", "C", "C", "C", "C", "C", "C", "C", "C", "C", "C", "C", "C", "C", "C", "C", "C", "C", "C", "C", "C", "C", "C", "C", "C", "C", "C", "C", "C", "C", "C", "C", "C", "C", "C", "C", "C", "C", "C", "C", "C", "C", "C", "C", "C", "C", "C", "C", "C", "C", "C", "C", "C", "C", "C", "C", "C", "C", "C", "C", "C", "C", "C", "C", "C", "C", "C", "C", "C", "C", "C", "C", "C", "C", "C", "C", "C", "C", "C", "C", "C", "C", "C", "C", "C", "C", "C", "C", "C", "C", "C", "C", "C", "C", "C", "C", "C", "C", "C", "C", "C", "C", "C", "C", "C", "C", "C", "C", "C", "C", "C", "C", "C", "C", "C", "C", "C", "C", "C", "C", "C", "C", "C", "C", "C", "C", "C", "C", "C", "C", "C", "C", "C", "C", "C", "C", "C", "C", "C", "C", "C", "C", "C", "C", "C", "C", "C", "C", "C", "C", "C", "C", "C", "C"], "cell": [[8.894, -3.5576, -5.3364], [1.7788, 1.7788, 10.6728], [0.0, -10.6728, -3.5576]], "positions": [[8.66, -11.55, -6.22], [9.11, -12.43, -7.22], [9.81, -9.79, -2.63], [6.91, -12.44, -5.23], [11.56, -8.02, -2.64], [9.14, -10.67, -5.23], [11.57, -9.78, -0.87], [8.92, -12.43, -3.54], [8.02, -8.01, -2.67], [5.29, -10.67, -5.32], [9.78, -6.23, -2.67], [7.13, -8.93, -5.36], [11.57, -4.46, -2.66], [8.91, -7.14, -5.34], [9.78, -8.0, -0.88], [7.11, -10.69, -3.55], [11.55, -6.22, -0.88], [8.92, -8.92, -3.56], [11.56, -8.0, 0.89], [8.89, -10.68, -1.75], [6.22, -8.0, -0.9], [3.56, -10.68, -3.55], [8.0, -6.22, -0.89], [5.35, -8.9, -3.57], [9.78, -4.43, -0.89], [7.14, -7.13, -3.57], [11.59, -2.67, -0.88], [8.9, -5.33, -3.56], [7.98, -8.0, 0.88], [5.34, -10.68, -1.78], [9.78, -6.22, 0.89], [7.12, -8.9, -1.78], [11.56, -4.45, 0.89], [8.9, -7.12, -1.78], [9.76, -8.05, 2.67], [7.1, -10.67, 0.0], [11.56, -6.24, 2.66], [8.89, -8.89, 0.0], [11.66, -7.99, 4.44], [8.88, -10.66, 1.77], [4.45, -6.22, -0.91], [1.84, -8.89, -3.61], [6.22, -4.44, -0.89], [3.58, -7.11, -3.58], [7.99, -2.61, -0.9], [5.35, -5.33, -3.57], [9.96, -0.84, -0.79], [7.13, -3.52, -3.54], [4.4, -7.95, 0.88], [1.82, -10.69, -1.78], [6.21, -6.22, 0.89], [3.58, -8.9, -1.81], [8.0, -4.44, 0.89], [5.36, -7.11, -1.81], [9.79, -2.67, 0.9], [7.12, -5.33, -1.78], [11.6, -0.88, 0.95], [8.89, -3.52, -1.8], [6.19, -8.0, 2.65], [3.57, -10.68, 0.0], [8.0, -6.23, 2.66], [5.31, -8.88, -0.03], [9.79, -4.45, 2.67], [7.11, -7.11, -0.01], [11.56, -2.68, 2.68], [8.89, -5.33, 0.0], [7.94, -7.99, 4.43], [5.32, -10.67, 1.77], [9.79, -6.25, 4.44], [7.05, -8.89, 1.73], [11.57, -4.46, 4.45], [8.88, -7.12, 1.77], [9.82, -8.05, 6.22], [7.06, -10.68, 3.54], [11.62, -6.28, 6.22], [8.69, -8.91, 3.45], [4.4, -4.49, 0.9], [1.84, -7.11, -1.83], [6.21, -2.68, 0.9], [3.57, -5.33, -1.81], [8.01, -0.89, 0.9], [5.3, -3.57, -1.77], [4.43, -6.22, 2.69], [1.86, -8.88, 0.02], [6.22, -4.45, 2.67], [3.59, -7.12, -0.12], [8.01, -2.67, 2.67], [5.32, -5.34, 0.0], [9.78, -0.9, 2.68], [7.11, -3.54, 0.0], [6.23, -6.22, 4.45], [3.56, -8.88, 1.79], [8.02, -4.45, 4.45], [5.31, -7.1, 1.77], [9.79, -2.67, 4.45], [7.11, -5.33, 1.78], [11.57, -0.89, 4.44], [8.9, -3.56, 1.78], [8.03, -6.25, 6.22], [5.32, -8.89, 3.56], [9.8, -4.46, 6.23], [7.08, -7.1, 3.55], [11.57, -2.67, 6.23], [8.9, -5.35, 3.56], [2.66, -2.68, 0.9], [-0.01, -5.37, -1.78], [4.42, -0.9, 0.92], [1.77, -3.56, -1.8], [6.23, 0.89, 0.89], [3.54, -1.79, -1.77], [4.44, -2.68, 2.68], [1.81, -5.3, -0.11], [6.22, -0.89, 2.67], [3.54, -3.57, 0.01], [8.0, 0.89, 2.67], [5.28, -1.78, 0.05], [4.45, -4.44, 4.45], [1.83, -7.13, 1.96], [6.23, -2.67, 4.45], [3.56, -5.33, 1.89], [8.0, -0.89, 4.45], [5.32, -3.58, 1.79], [9.78, 0.89, 4.44], [7.11, -1.79, 1.79], [4.48, -6.22, 6.2], [1.79, -8.91, 3.59], [6.25, -4.44, 6.22], [3.58, -7.12, 3.6], [8.02, -2.65, 6.23], [5.34, -5.33, 3.58], [9.81, -0.84, 6.24], [7.12, -3.56, 3.56], [11.68, 0.89, 6.13], [8.89, -1.78, 3.57], [6.25, -6.23, 7.99], [3.56, -8.9, 5.34], [8.02, -4.44, 7.99], [5.35, -7.11, 5.33], [9.79, -2.65, 8.01], [7.13, -5.34, 5.33], [11.64, -0.9, 8.0], [8.91, -3.56, 5.34], [4.45, 0.89, 2.66], [1.78, -1.79, 0.01], [4.44, -0.89, 4.44], [1.79, -3.58, 1.79], [6.18, 0.9, 4.42], [3.55, -1.79, 1.8], [4.44, -2.67, 6.22], [1.78, -5.33, 3.59], [6.2, -0.9, 6.22], [3.55, -3.55, 3.58], [7.89, 0.89, 6.14], [5.34, -1.78, 3.56], [4.48, -4.44, 7.98], [1.78, -7.12, 5.34], [6.22, -2.67, 7.99], [3.56, -5.33, 5.34], [7.94, -0.9, 8.02], [5.34, -3.56, 5.34], [9.16, 0.9, 8.01], [7.12, -1.78, 5.34], [2.71, 2.68, 2.64], [0.01, 0.01, 0.01], [4.44, 0.89, 6.22], [1.77, -1.77, 3.56], [4.44, -0.89, 8.0], [1.77, -3.55, 5.34], [6.2, 0.89, 8.01], [3.55, -1.78, 5.34], [4.46, -2.67, 9.76], [1.79, -5.35, 7.1], [6.2, -0.9, 9.8], [3.56, -3.56, 7.11], [7.9, 0.89, 9.87], [5.33, -1.78, 7.11], [4.46, 2.67, 8.02], [1.78, 0.01, 5.34], [4.44, 0.88, 9.79], [1.77, -1.79, 7.11], [6.21, 2.67, 9.79], [3.55, 0.0, 7.11], [4.47, 2.66, 11.54], [1.78, -0.01, 8.9]]}}, "run_times": ["r²SCAN relaxation of the crystal's own cell in VASP (2 atoms): 37 s on 16 vCPUs (AMD EPYC).", "r²SCAN relaxation in VASP (184 atoms): 259 s on 32 vCPUs (AMD EPYC).", "a leg of a r²SCAN trajectory in VASP, 11 runs (184 atoms): 1,350 to 3,664 s each on 32 vCPUs (AMD EPYC, Intel Xeon).", "r²SCAN relaxation after a trajectory, in VASP (184 atoms): 449 s on 32 vCPUs (AMD EPYC).", "single points in VASP (r²SCAN, PBEsol, RPBE), 3 runs (184 atoms): 99 to 215 s each on 32 vCPUs (AMD EPYC, Intel Xeon).", "single point in VASP (r²SCAN), 7 runs (184 atoms): 162 to 1,018 s each on 32 vCPUs (AMD EPYC, Intel Xeon).", "single points in VASP (r²SCAN, HSE06), 3 runs (184 atoms): 513 to 645 s each on 32 vCPUs (AMD EPYC).", "r²SCAN single point in VASP, with Bader's charges by critic2 (184 atoms): 113 s on 32 vCPUs (AMD EPYC)."]}